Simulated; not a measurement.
{"material": "amorphous Ge₃₃S₃₁Te₂₉Se₇", "nominal_atomic_percent": {"Ge": 33.0, "S": 31.0, "Se": 7.0, "Te": 29.0}, "how_its_cells_were_made": "A learned potential (a NEP) cooled 6 melts of about 100 atoms (starting temperature 1200 K) at 0.7 K/ps, under 0.3 GPa, and another, PET-MAD, annealed them. VASP, in r²SCAN+rVV10 without spin, then relaxed each glass's atoms and volume at 0 K. The melts were cooled under a load, which was chosen to bring six trial glasses near their measured densities. So fast a quench leaves more disorder than a real glass has, and the composition may really crystallise or unmix.", "cell": "Number 2 of 6. One cell's values scatter about the glass's.", "atoms_in_the_cell": {"Ge": 33, "S": 31, "Se": 7, "Te": 29}, "structure": {"method": "A learned potential's quench, last relaxed in r²SCAN+rVV10 by our DFT code.", "cubic_cell_side_angstrom": 14.512, "positions_angstrom": {"Ge": [[6.36, 6.92, 4.21], [10.92, 9.65, 12.28], [6.94, 7.15, 1.14], [8.72, 1.47, 4.61], [8.96, 8.32, 9.15], [2.4, 5.37, 12.14], [10.77, 9.0, 7.52], [11.45, 12.76, 13.43], [13.68, 12.79, 1.79], [11.77, 4.03, 10.17], [2.26, 1.58, 11.87], [1.93, 14.08, 3.4], [1.02, 10.53, 1.55], [7.06, 10.8, 0.88], [11.62, 4.29, 14.27], [12.37, 7.2, 11.12], [3.98, 0.59, 5.97], [3.19, 9.1, 10.28], [5.94, 1.33, 11.48], [4.1, 7.94, 6.65], [6.55, 14.01, 0.08], [13.58, 1.07, 10.32], [10.79, 1.48, 12.31], [12.66, 11.85, 10.31], [4.65, 11.49, 1.3], [6.35, 0.96, 7.96], [13.95, 4.78, 2.57], [13.14, 7.21, 5.0], [2.22, 3.26, 0.37], [13.21, 9.19, 7.97], [8.8, 4.86, 5.81], [5.71, 4.34, 13.08], [6.98, 0.01, 3.66]], "S": [[4.05, 0.23, 11.69], [6.57, 4.93, 5.14], [12.8, 8.7, 12.83], [12.98, 1.46, 12.44], [14.13, 13.82, 3.68], [7.17, 12.15, 13.58], [7.98, 0.14, 1.67], [7.11, 1.27, 13.37], [13.12, 3.3, 1.06], [1.23, 5.06, 13.99], [2.3, 3.57, 10.83], [0.97, 12.5, 0.46], [10.38, 10.88, 14.04], [13.4, 10.61, 2.25], [14.13, 10.24, 9.74], [9.93, 13.94, 12.29], [6.05, 8.57, 5.73], [13.49, 2.99, 9.19], [1.15, 0.31, 10.4], [12.56, 4.97, 12.16], [1.34, 1.44, 13.88], [2.0, 14.21, 5.74], [8.19, 7.41, 3.03], [5.56, 13.7, 6.8], [7.34, 8.9, 14.27], [10.14, 2.6, 14.13], [4.46, 13.69, 0.82], [4.38, 6.18, 12.73], [13.38, 12.34, 12.36], [5.88, 3.44, 10.9], [10.64, 10.93, 10.44]], "Se": [[7.22, 0.04, 9.97], [9.89, 2.64, 10.47], [9.7, 7.73, 11.48], [10.59, 7.52, 5.66], [13.05, 4.72, 4.73], [4.53, 2.95, 0.19], [11.83, 13.94, 0.91]], "Te": [[4.58, 7.0, 2.31], [10.57, 6.36, 0.77], [5.59, 8.02, 10.59], [8.56, 2.18, 7.11], [8.83, 11.15, 2.75], [11.2, 1.61, 3.98], [1.29, 7.29, 10.83], [7.03, 10.03, 9.27], [8.3, 5.84, 8.69], [11.19, 5.74, 8.25], [2.45, 7.01, 4.83], [9.35, 3.58, 3.2], [1.48, 8.26, 0.45], [3.09, 4.53, 6.1], [14.2, 6.84, 7.57], [4.03, 2.19, 8.05], [2.78, 11.26, 11.71], [7.03, 12.06, 4.56], [10.81, 11.43, 6.41], [1.64, 3.38, 2.9], [13.58, 7.17, 1.6], [3.83, 9.85, 13.82], [8.04, 5.25, 14.23], [13.44, 10.74, 5.89], [2.99, 11.13, 3.33], [4.35, 5.91, 8.25], [3.01, 9.99, 7.83], [4.91, 1.6, 3.77], [12.32, 13.92, 8.8]]}}, "density": {"method": "The volume that VASP's r²SCAN+rVV10 gave after the learned potential's quench.", "known_error": "It was about 4% under the measured density in 32 chalcogenide glasses and films.", "g_per_cm3": 4.15}, "thermal_conductivity": {"method": "Calculated by the harmonic theory of Allen and Feldman, in r²SCAN+rVV10 without spin, by our plane-wave PAW DFT code. That relaxed the cell's atoms again at its volume, to 0.003 eV/Å, and found its force constants by perturbation theory, at 300 eV and Γ. They were interpolated to 4×4×4 wavevectors, with the long-ranged forces of the Born charges. A mode's diffusivity sums its couplings to the others by the heat flux, and we gave that sum's delta function a Gaussian's standard deviation of 0.45 meV, which is four spacings of the lower half of the modes. The modes have Bose–Einstein statistics, and the structure is frozen at every temperature. Anharmonicity, the long free paths of sound waves, any electrons' heat and a film's interfaces are left out.", "known_error": "It usually reads low, and it failed its check on changes. For about 35 chalcogenide glasses and films at room temperature, it gave a median of about 0.75 of the measured value, and 0.6 to 1.15 for eight in ten. Most bulk selenides read about 0.7, as did Ge₂Sb₂Te₅, the best-measured film, while one laboratory's films and two Te-rich glasses mostly read high. It followed the changes among bulk Ge–Ga–Se glasses, but among like tellurides it did worse than assuming none. Other temperatures are unchecked, and many such glasses soften or crystallise below 600 K.", "at_300_k_w_per_m_k": 0.143, "along_x_y_and_z_at_300_k_w_per_m_k": [0.132, 0.151, 0.146], "by_temperature_w_per_m_k": {"100 K": 0.127, "150 K": 0.135, "200 K": 0.139, "250 K": 0.142, "300 K": 0.143, "400 K": 0.144, "500 K": 0.145, "600 K": 0.145}}, "dielectric_response": {"method": "Perturbation theory in r²SCAN+rVV10 by our DFT code, on one shifted k-point, with the ions' part from the harmonic modes at Γ. One soft mode can dominate that part in a cell.", "known_error": "These weren't checked against measurements, and defect levels in a quenched cell's gap can inflate them. In 99 chalcogenide cells the electronic constant was a median 6% above that of a method in VASP, and the static one 9%. In this cell, the program warned that the k-points may be too few for this response.", "electronic_dielectric_constant": 9.11, "static_dielectric_constant": 20.1, "mean_born_charges_e": {"Ge": 2.38, "S": -1.73, "Se": -1.64, "Te": -0.46}}, "run_times": ["r²SCAN+rVV10 relaxation, perturbation theory with a field and Allen–Feldman sums in our DFT code (100 atoms): 838 s on 16 vCPUs (AMD EPYC)."]}